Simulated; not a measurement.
{"formula": "Hf2Ta2Ru", "space_group": "I4/mmm", "property": "Mössbauer parameters", "of": {"nucleus": "99Ru"}, "method": {"name": "r²SCAN", "program": "dft", "known_error": "In our tests its isomer shifts missed 11 measured ones by 0.06 mm/s on average, of a range of 1.9."}, "notes": ["The parameters are for atoms at rest. Velocities are for the γ ray of 89.4 keV. The coupling is eQVzz, for the excited level's tabulated quadrupole moment Q of +231 mb (Stone, IAEA, INDC(NDS)-0833, 2021).", "The isomer shift is against Ru metal, from the density at the nucleus by a straight line that is fitted to the measured shifts of 11 sites. Four of those are complex ions, which we calculated in salts of our own choice. We haven't compared this nucleus's calculated couplings with measured ones.", "Spin–orbit coupling is left out, which can move the gradients at and beside Hf and Ta. In our tests it moved some heavy elements' by next to nothing, and Bi's in Bi₂Se₃ by over half."], "structure": {"cell": {"a": 3.295, "c": 16.828}, "sites": [["Hf", "4e", 0, 0, 0.4054], ["Ta", "4e", 0, 0, 0.2054], ["Ru", "2a", 0, 0, 0]], "relaxed_in": "r²SCAN", "starting_structure": "a calculated one from the Alexandria database"}, "values": {"sites": {"Ru": {"isomer_shift_mm_per_s": -0.11, "quadrupole_coupling_mm_per_s": -0.38, "Vzz_1e21_V_per_m2": -4.87, "asymmetry": 0, "Vzz_axis": "along c"}}}, "ground_state": {"method": "r²SCAN", "program": "dft", "energy_above_hull_meV_per_atom": 71, "magnetic_order": "none"}, "notes_on_the_results": {"notes": ["By Löwdin's projections, Ru's d orbitals hold 7.42 electrons, and dxy + dx²−y² − (dxz + dyz)/2 − dz² is −0.02, with z along the axis of Vzz. These counts move charge from anions to cations, so they compare only between sites with like neighbours, and to about 0.03 electron. A positive imbalance makes Vzz more positive, but uneven p orbitals, which aren't counted, often outweigh it."]}, "run_times": {"this_property": ["r²SCAN single point with electric field gradients (5 atoms, 5,400 k-points): 12 s on 16 vCPUs (AMD EPYC).", "r²SCAN single point with electric field gradients (5 atoms, 2,048 k-points): 19 s on 4 vCPUs (AMD EPYC).", "r²SCAN single point (5 atoms, 1,125 k-points): 14 s on 4 vCPUs (AMD EPYC).", "Together these used 5.4 vCPU-minutes."]}}